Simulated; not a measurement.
{"formula": "ScCoC2", "space_group": "P4/nmm", "property": "shifts of the vibrations at Γ with pressure", "method": {"name": "harmonic modes at Γ, from force constants by perturbation theory in r²SCAN, in cells with 2% less and more volume, with the shape and atoms relaxed", "program": "The DFT code, with our own scripts for the modes and their slopes", "known_error": "In our only test on a metal, Sb, the slope was nearly twice the measured one, while in 14 insulators without moments, half of 62 measured slopes, all under 10 cm⁻¹ per GPa, were met within 0.4."}, "notes": ["A Grüneisen parameter is −d ln ν/d ln V, and a slope is that times the frequency over the bulk modulus, both at zero pressure and 0 K.", "In our tests, two codes' Grüneisen parameters differed by up to 0.15 for lines above 170 cm⁻¹, and mostly by up to 0.4 for those from 90 to 150, and none under 90 was compared. For a line near 90 cm⁻¹ that pressure softens fast, they were −5.9 and −4.4.", "In our tests on 20 non-magnetic metals in r²SCAN, 1.5 times the k-points along each axis changed the highest line's Grüneisen parameter by 3% or less in 18, and by 10 and 14% in the other two.", "The k-points can move a metal's low modes far: in our tests a denser mesh raised one by half in one metal, and made a large imaginary one real in another.", "The remaining notes are on the crystal's structure and ground state.", "A real form can lie above another if it is made at high pressure or temperature. DFT can also misrank two forms, as r²SCAN puts rutile above anatase, and hcp Co above bcc.", "r²SCAN puts the magnetic metals Cr, Fe and Co too low in energy beside many of their compounds, so one that has been made can seem unstable, most of all where that element is among its competing phases."], "caution": "Some of these results are doubtful; see the notes after them.", "structure": {"origin_choice": 2, "cell": {"a": 3.339, "c": 7.173}, "sites": [["Sc", "2c", 0.25, 0.25, 0.3459], ["Co", "2a", 0.75, 0.25, 0], ["C", "2c", 0.25, 0.25, 0.6533], ["C", "2c", 0.25, 0.25, 0.8502]], "relaxed_in": "r²SCAN", "starting_structure": "a calculated one from the Materials Project"}, "values": {"highest_mode_slope_cm-1_per_GPa": 4.3, "highest_mode_gruneisen_parameter": 0.77, "least_gruneisen_parameter_of_modes_from_50_cm-1": 0.67, "modes": [{"frequency_cm-1": 107, "symmetry": "Eu", "allowed_in": "infrared", "gruneisen_parameter": 1.9, "slope_cm-1_per_GPa": 0.9, "kinetic_energy_and_motion": "Sc 47%, Co 40%"}, {"frequency_cm-1": 214, "symmetry": "Eg", "allowed_in": "Raman", "gruneisen_parameter": 0.67, "slope_cm-1_per_GPa": 0.7, "kinetic_energy_and_motion": "Sc 92%"}, {"frequency_cm-1": 224, "symmetry": "B1g", "allowed_in": "Raman", "gruneisen_parameter": 1.3, "slope_cm-1_per_GPa": 1.4, "kinetic_energy_and_motion": "Co 100%"}, {"frequency_cm-1": 255, "symmetry": "A2u", "allowed_in": "infrared", "gruneisen_parameter": 2.17, "slope_cm-1_per_GPa": 2.6, "kinetic_energy_and_motion": "Sc 61%, Co 38%"}, {"frequency_cm-1": 283, "symmetry": "A1g", "allowed_in": "Raman", "gruneisen_parameter": 1.65, "slope_cm-1_per_GPa": 2.2, "kinetic_energy_and_motion": "Sc 98%"}, {"frequency_cm-1": 352, "symmetry": "Eg", "allowed_in": "Raman", "gruneisen_parameter": 1.21, "slope_cm-1_per_GPa": 2.0, "kinetic_energy_and_motion": "Co 76%, C 23%"}, {"frequency_cm-1": 432, "symmetry": "Eu", "allowed_in": "infrared", "gruneisen_parameter": 2.04, "slope_cm-1_per_GPa": 4.1, "kinetic_energy_and_motion": "C 81%; shifts C₂ groups"}, {"frequency_cm-1": 449, "symmetry": "Eg", "allowed_in": "Raman", "gruneisen_parameter": 2.0, "slope_cm-1_per_GPa": 4.2, "kinetic_energy_and_motion": "C 75%, Co 19%; shifts C₂ groups"}, {"frequency_cm-1": 471, "symmetry": "Eu", "allowed_in": "infrared", "gruneisen_parameter": 1.55, "slope_cm-1_per_GPa": 3.4, "kinetic_energy_and_motion": "C 88%; turns C₂ groups"}, {"frequency_cm-1": 508, "symmetry": "Eg", "allowed_in": "Raman", "gruneisen_parameter": 1.43, "slope_cm-1_per_GPa": 3.4, "kinetic_energy_and_motion": "C 94%; turns C₂ groups"}, {"frequency_cm-1": 511, "symmetry": "A2u", "allowed_in": "infrared", "gruneisen_parameter": 1.46, "slope_cm-1_per_GPa": 3.5, "kinetic_energy_and_motion": "C 80%, Co 16%; shifts C₂ groups"}, {"frequency_cm-1": 512, "symmetry": "A1g", "allowed_in": "Raman", "gruneisen_parameter": 1.35, "slope_cm-1_per_GPa": 3.2, "kinetic_energy_and_motion": "C 98%; shifts C₂ groups"}, {"frequency_cm-1": 1105, "symmetry": "A2u", "allowed_in": "infrared", "gruneisen_parameter": 0.85, "slope_cm-1_per_GPa": 4.3, "kinetic_energy_and_motion": "C 100%; stretches C–C"}, {"frequency_cm-1": 1202, "symmetry": "A1g", "allowed_in": "Raman", "gruneisen_parameter": 0.77, "slope_cm-1_per_GPa": 4.3, "kinetic_energy_and_motion": "C 100%; stretches C–C"}], "bulk_modulus_GPa": 215, "percent_change_of_axes_for_1_percent_of_volume": {"a": 0.35, "c": 0.29}}, "ground_state": {"method": "r²SCAN", "program": "dft", "energy_above_hull_meV_per_atom": 9, "magnetic_order": "none"}, "notes_on_the_results": {"notes": ["If it's really a metal, free electrons largely hide the infrared lines.", "A separate calculation of its harmonic spectrum, by frozen waves, found no imaginary mode at its own wavevectors.", "The remaining notes are on the crystal's structure and ground state.", "Another structure of this formula, one built by analogy with a form of LuCoC₂, in space group Amm2, lies 7 meV per atom below the crystal."]}, "run_times": {"this_property": ["r²SCAN relaxation in a fixed cell, 5 runs (8 atoms, 1,152 k-points): from 9 s (3 steps) to 12 s (5 steps) on 16 vCPUs (AMD EPYC), summing to 51 s.", "r²SCAN DFPT Γ-point phonons with their ground state, 3 runs (8 atoms, 1,152 k-points): 3.9 to 4.2 min each on 16 vCPUs (AMD EPYC), summing to 12 min.", "Together these used 3.5 vCPU-hours."]}}